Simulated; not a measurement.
{"formula": "K2Ti6O13", "space_group": "C2/m", "property": "relaxed structure and ground state", "method": {"name": "r²SCANh", "program": "dft", "in_general": "The crystal is relaxed with density functional theory in a plane-wave PAW code, using r²SCANh, a hybrid of r²SCAN with a tenth of exact exchange, with spin. DFT starts from a learned potential's guess (PET-MAD or PET-OMat) where that lies near the starting structure, and from the starting structure too where the guess goes far. A few collinear magnetic orders are tried wherever a moment survives, and the relaxation keeps the starting symmetry unless such an order lowers it. All this is at 0 K, for perfectly ordered crystals, without zero-point energy, spin–orbit coupling, a Hubbard U or long-range dispersion forces. Here r²SCAN relaxes each crystal first and searches its magnetic orders. r²SCANh then relaxes it again on a coarser k-mesh, and its energy is corrected to the usual mesh by the change that r²SCAN shows between the two. That leaves an error of about 2 meV per atom in an insulator, and up to 20 in a metal. Where both functionals give a crystal no moments and a gap of over 0.15 eV, and r²SCAN shows that the coarser mesh displaces its structure, that is corrected in the same way."}, "values": {"volume_Å3_per_atom": 12.58, "density_g_per_cm3": 3.6, "band_gap_eV": 4.21, "least_direct_gap_eV": 4.29, "magnetic_order": "none"}, "structure": {"cell": {"a": 15.593, "b": 3.776, "c": 9.109, "beta": 99.84}, "sites": [["K", "4i", 0.4546, 0, 0.2456], ["Ti", "4i", 0.1145, 0, 0.0964], ["Ti", "4i", 0.171, 0, 0.4376], ["Ti", "4i", 0.2319, 0, 0.7764], ["O", "2a", 0, 0, 0], ["O", "4i", 0.0781, 0, 0.2907], ["O", "4i", 0.1348, 0, 0.6157], ["O", "4i", 0.1669, 0, 0.9154], ["O", "4i", 0.239, 0, 0.2404], ["O", "4i", 0.2964, 0, 0.5716], ["O", "4i", 0.358, 0, 0.8872]], "relaxed_in": "r²SCANh", "starting_structure": "a measured one from the Crystallography Open Database", "before_relaxation": {"space_group": "C2/m", "cell": {"a": 15.582, "b": 3.82, "c": 9.112, "beta": 99.76}, "sites": [["K", "4i", 0.454, 0, 0.2474], ["Ti", "4i", 0.1142, 0, 0.098], ["Ti", "4i", 0.1716, 0, 0.4386], ["Ti", "4i", 0.2325, 0, 0.7762], ["O", "2a", 0, 0, 0], ["O", "4i", 0.0764, 0, 0.291], ["O", "4i", 0.133, 0, 0.616], ["O", "4i", 0.1677, 0, 0.917], ["O", "4i", 0.237, 0, 0.237], ["O", "4i", 0.2964, 0, 0.572], ["O", "4i", 0.3591, 0, 0.891]]}}, "measured": ["Measured at an unlisted temperature: a = 15.582 Å, b = 3.820 Å, c = 9.112 Å and β = 99.76° (Cid-Dresdner and Buerger, Zeitschrift für Kristallographie 117, 411, 1962; COD 9008090). The relaxed volume is 1.1% smaller. In the measured cell, the relaxed fractional coordinates put every atom within 0.04 Å of its measured place."], "notes_on_the_results": {"notes": ["Relaxed K₂Ti₆O₁₃: space group C2/m, 21 atoms in the primitive cell, 12.58 Å³ per atom, 3.60 g/cm³", "Neighbours: K has 8 O at 2.68 to 3.10 Å [3 more O at 3.35 Å]. Ti1, Ti2 and Ti3 have 6 O at 1.75 to 2.27 Å [TiO₆ octahedron, uneven bonds, angles 77 to 109°]. O1 has 2 Ti at 1.85 Å (180° apart) and 4 K at 3.10 Å. O2 and O3 have 2 Ti at 1.80 to 1.95 Å (111° apart) and 2 K at 2.68 to 2.78 Å. O4 has 2 Ti at 1.75 and 1.96 Å (170° apart) and 2 K at 2.89 Å. O5 and O6 have 4 Ti at 1.95 to 2.27 Å. O7 has 3 Ti (2 at 1.94 and 1 at 2.05 Å). The shortest Ti–Ti distance is 3.07 Å, K–Ti 3.44 Å and K–K 3.78 Å.", "Formation energy: −3.232 eV per atom, from bcc K (space group Im-3m), hcp Ti (space group P6_3/mmc) and O₂ molecules.", "Magnetism: no moments.", "r²SCAN had relaxed the crystal to 12.69 Å³ per atom.", "Band gap (r²SCANh): 4.21 eV, indirect, from the zone-boundary point k = (0.5, 0.5, −0.5) to Γ. The least direct gap is 4.29 eV, at the zone-boundary point k = (0.5, 0.5, 0). On this structure r²SCAN's gap is 3.33 eV, and its least direct gap is 3.41 eV. Here k is in the reciprocal axes of the conventional cell."]}, "run_times": {"this_calculation": ["r²SCAN single point, 2 runs (21 atoms): 6 s (15 k-points) and 17 s (36 k-points, spin-polarised) on 4 vCPUs.", "r²SCAN single point, 2 runs (21 atoms, 150 k-points): 7 to 10 s each on 16 vCPUs (AMD EPYC).", "r²SCAN relaxation (21 atoms, 36 k-points, 6 steps): 9 s on 16 vCPUs (AMD EPYC).", "r²SCANh relaxation (21 atoms, 15 k-points, 7 steps): 30 s on 16 vCPUs (AMD EPYC).", "r²SCAN single point with band energies, 2 runs (21 atoms, 36 k-points): 5 s (bands at 46 k-points) and 12 s (bands at 89 k-points) on 16 vCPUs (AMD EPYC).", "r²SCANh single point with band energies (21 atoms, 25 k-points, bands at 6 k-points): 38 s on 16 vCPUs (AMD EPYC).", "Together these used 31 vCPU-minutes."]}}